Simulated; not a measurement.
{"formula": "KRh2P2", "space_group": "I4/mmm", "property": "surface energy and work function", "of": {"face": "(0 0 1)", "termination": "half a plane of K, with P at 2.02 Å beneath it as cut"}, "method": {"name": "r²SCAN on a slab", "program": "dft", "known_error": "In our r²SCAN tests, work functions were 0.2 eV too low on average and up to 0.7 (37 faces of 16 crystals), and five elements' mean surface energies within 21% of measurement; compounds' are untested."}, "notes": ["The surface stress is rough: in our test on one face of a metal, it went from 0.8 to 1.9 N/m with the mesh and the thickness.", "The cut leaves half of one plane on each side, and a face that ends in a whole plane can have very different values.", "The cut breaks 26.3 K–P (3.42 Å) bonds per nm², for the two new faces together.", "The slab is bare and stoichiometric. A learned potential (PET-OMat) chose its cut and starting positions, from which r²SCAN relaxed it. A reconstruction may have been missed, and no other thickness was tried."], "caution": "Some of these results are doubtful; see the notes after them.", "structure": {"cell": {"a": 3.902, "c": 13.153}, "sites": [["K", "2a", 0, 0, 0], ["Rh", "4d", 0, 0.5, 0.25], ["P", "4e", 0, 0, 0.3463]], "relaxed_in": "r²SCAN", "starting_structure": "a measured one from the Crystallography Open Database", "slab": {"atoms": 20, "thickness_A": 13.2, "surface_cell": {"a": 5.52, "b": 5.52, "gamma": 90.0}}}, "values": {"surface_energy_J_per_m2": 0.39, "work_function_eV": null, "tensile_surface_stress_averaged_over_directions_N_per_m": 0.1, "outer_atoms_move_out_from_slab_middle_A": {"K": -0.34}}, "ground_state": {"method": "r²SCAN", "program": "dft", "energy_above_hull_meV_per_atom": 0, "magnetic_order": "none"}, "notes_on_the_results": {"notes": ["Those differ slightly, which adds to the error of any difference between the runs, and can by itself fail a check.", "The slab holds its electrons so weakly that some spill across the vacuum. So its levels are unreliable, and aren't given as values.", "The atoms of so soft a crystal can stay where the learned potential left them, with forces under the limit, so the outer atoms' moves are unsure."]}, "run_times": {"this_property": ["The learned potential PET-OMat, first guess at the structure, which DFT may not use (5 atoms): 8 s on 4 vCPUs (AMD EPYC).", "The learned potential PET-OMat, screening and relaxations of candidate slabs, 3 runs (at most 112 atoms): from 27 s (1 face) to 2.0 min (12 faces) on 16 vCPUs (AMD EPYC), summing to 3.3 min.", "r²SCAN relaxation in a fixed cell, 4 runs (cell with vacuum): from 17 s (20 atoms, 49 k-points, 4 steps) to 86 s (40 atoms, 30 k-points, 9 steps) on 16 vCPUs (AMD EPYC), summing to 3.1 min.", "r²SCAN single point (20 atoms, 100 k-points, cell with vacuum): 19 s on 16 vCPUs (AMD EPYC).", "r²SCAN single point, 5 runs: from 15 s (10 atoms, 10×10×10 k-mesh) to 72 s (40 atoms, 56 k-points, cell with vacuum) on 16 vCPUs (AMD EPYC), summing to 3.2 min.", "r²SCAN single point, 2 runs (5 atoms): 57 s (1,932 k-points) and 59 s (2,016 k-points) on 4 vCPUs (AMD EPYC).", "Together these used 2.8 vCPU-hours.", "These runs were for 4 cuts of its faces together."]}}